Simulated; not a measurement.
{"formula": "Ni6Cu2N", "space_group": "Fm-3m", "property": "magnetic ground state among collinear orders", "method": {"name": "r²SCAN", "program": "dft", "known_error": "On metals of V to Ni other than oxides and halides in our tests, it told rightly whether a magnet has a net moment or is an antiferromagnet in 82 of 96, made strong magnets' net moments 14% too large on average, and gave moments to 13 of 22 that have no magnetic order. Its competing phases and elements may have used any of our builds. Put on one zero, their energies agreed within 0.13 meV per atom in nine of ten, but about one magnetic run in fifty ended in another state."}, "values": {"magnetic_order": "none", "kind_of_order_is_decided_in_this_method": true, "net_moment_μB_per_formula_unit": 0.0}, "structure": {"cell": {"a": 7.17}, "sites": [["Ni", "24e", 0.2569, 0, 0], ["Cu", "8c", 0.25, 0.25, 0.25], ["N", "4a", 0, 0, 0]], "relaxed_in": "r²SCAN", "starting_structure": "a calculated one from the Alexandria database"}, "ground_state": {"method": "r²SCAN", "program": "dft", "energy_above_hull_meV_per_atom": 18}, "notes_on_the_results": {"notes": ["No lower state came from starting with parallel or opposed spins."]}}